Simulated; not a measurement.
{"formula": "ZnMnInS4", "space_group": "Imma", "property": "magnetic moments under pressure", "method": {"name": "r²SCAN, from cells of slightly less and more volume with the shape and atoms relaxed, at 0 K", "program": "dft", "known_error": "In our tests of r²SCAN on three strongly magnetic metals, the net moment's fall with pressure was within 12% of the measured one in two of them, but three times too small in YFe₂, and in 29 crystals whose d ln m/d ln V was 1 or more, another meta-GGA found no magnetic order in half, and typically differed by a factor of two in the rest."}, "notes": ["The remaining notes are on the crystal's structure and ground state.", "Without a U, r²SCAN can turn an insulating sulfide or selenide with moments into a metal, as r²SCAN did GaV₄S₈ in our tests, though most such metals had no gap in HSE06 either.", "r²SCAN can give a metal moments that are too large, or that the real one lacks, and can choose the wrong order."], "values": {"log_moment_slope_with_log_volume": 0.41, "hydrostatic_bulk_modulus_GPa": 79.7}, "structure": {"cell": {"a": 7.364, "b": 7.462, "c": 10.196}, "sites": [["Zn", "4e", 0, 0.25, 0.626], ["Mn", "4c", 0.25, 0.25, 0.25], ["In", "4a", 0, 0, 0], ["S", "8h", 0, 0.0193, 0.2535], ["S", "8i", 0.2449, 0.25, 0.0135]], "relaxed_in": "r²SCAN", "starting_structure": "a calculated one from the Alexandria database"}, "ground_state": {"method": "r²SCAN", "program": "dft", "energy_above_hull_meV_per_atom": 51, "magnetic_order": "ferromagnetic"}, "notes_on_the_results": {"notes": ["With 2% less and more volume (steps of 0.02 in ln V), and the shape and atoms relaxed, in the same magnetic order, the pressure changes by +1.67 and −1.52 GPa, which is a bulk modulus of 79.7 GPa. Each 1% of volume changes a by 0.36%, b by 0.32% and c by 0.32%.", "The integral of the spin density's size, which is 0.65 μB per atom, changes by −0.81% when squeezed and by +0.83% when stretched, so d ln m/d ln V is 0.41. The net moment doesn't change."]}, "run_times": {"this_property": ["r²SCAN relaxation in a fixed cell, 6 runs (14 atoms, 7×7×7 k-mesh, spin-polarised): from 26 s (2 steps) to 52 s (3 steps) on 16 vCPUs (AMD EPYC), summing to 3.4 min."]}}